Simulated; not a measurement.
{"formula": "ThZnPN", "space_group": "R-3m", "property": "Bader charges", "method": {"name": "r²SCAN, with Bader's analysis of the density", "program": "our DFT code", "known_error": "In our tests on over 100 crystals, our DFT code's and VASP's mean charges of an element differed by 0.01 e in the median, and by about 0.3 e at most, in perchlorates, where our DFT code's match a calculation with all the electrons."}, "notes": ["A Bader charge is not an oxidation state: in a salt it's usually smaller, and in an alloy it also counts how the atoms share the space.", "Our own script averages the atoms' charges, and gives any maximum of the density on a bond between two like atoms of a non-metal or metalloid to those atoms.", "The values leave out spin–orbit coupling.", "The remaining notes are on the crystal's structure and ground state.", "The gap in r²SCAN is typically 20 to 30% too narrow, by our tests."], "structure": {"cell": {"a": 4.008, "c": 31.432}, "sites": [["Th", "6c", 0, 0, 0.1199], ["Zn", "6c", 0, 0, 0.3039], ["P", "6c", 0, 0, 0.3846], ["N", "6c", 0, 0, 0.1954]], "relaxed_in": "r²SCAN", "starting_structure": "a calculated one from the Alexandria database"}, "values": {"mean_charges_e": {"Th": 2.37, "Zn": 0.66, "P": -1.27, "N": -1.75}, "mean_basin_volumes_Å3": {"Th": 19.8, "Zn": 13.6, "P": 24.5, "N": 15.1}}, "ground_state": {"method": "r²SCAN", "program": "our DFT code", "energy_above_hull_meV_per_atom": 0, "magnetic_order": "none"}, "run_times": {"this_property": ["Our DFT code, r²SCAN single point with Bader charges (8 atoms, 338 k-points): 18 s on 4 vCPUs (Intel Xeon)."]}}